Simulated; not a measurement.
{"formula": "Rh2Ga9", "space_group": "P2_1/c", "property": "Bader charges", "method": {"name": "r²SCAN, with Bader's analysis of the density", "program": "our DFT code", "known_error": "In our tests on over 100 crystals, our DFT code's and VASP's mean charges of an element differed by 0.01 e in the median, and by about 0.3 e at most, in perchlorates, where our DFT code's match a calculation with all the electrons."}, "notes": ["Sites are numbered by element in the order of the structure's list, and are given only where an element's atoms differ by 0.05 e or more.", "A Bader charge is not an oxidation state: in a salt it's usually smaller, and in an alloy it also counts how the atoms share the space.", "Our own script averages the atoms' charges, and gives any maximum of the density on a bond between two like atoms of a non-metal or metalloid to those atoms.", "Electrons between the atoms, as in an electride, count as an atom's unless the density has a maximum there."], "values": {"mean_charges_e": {"Rh": -1.01, "Ga": 0.22}, "charges_of_unlike_sites_e": {"Ga1": 0.36, "Ga2": 0.24, "Ga3": 0.2, "Ga4": 0.16, "Ga5": 0.23}, "mean_basin_volumes_Å3": {"Rh": 18.5, "Ga": 15.8}}, "structure": {"cell": {"a": 6.405, "b": 6.397, "c": 8.773, "beta": 92.89}, "sites": [["Rh", "4e", 0.2606, 0.1306, 0.8311], ["Ga", "2a", 0, 0, 0], ["Ga", "4e", 0.0999, 0.7066, 0.2193], ["Ga", "4e", 0.2175, 0.1065, 0.5426], ["Ga", "4e", 0.3914, 0.6922, 0.4963], ["Ga", "4e", 0.396, 0.0024, 0.2744]], "relaxed_in": "r²SCAN", "starting_structure": "a calculated one from the Materials Project"}, "ground_state": {"method": "r²SCAN", "program": "our DFT code", "energy_above_hull_meV_per_atom": 8, "magnetic_order": "none"}, "run_times": {"this_property": ["Our DFT code, r²SCAN single point with Bader charges (22 atoms, 280 k-points): 45 s on 16 vCPUs (AMD EPYC)."]}}